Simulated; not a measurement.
{"step": "Ta(CH3O)3(NH2)* + H* → Ta(CH3O)2(NH2)* + CH3OH*", "face": "ε-TaN(10-11)", "about": "Part of a network of reactions for the thermal atomic layer deposition of TaN on itself. The slab was cut from the crystal at rev-vdW-DF2's lattice (a = 5.210, c = 2.913 Å), and is 9.2 Å thick, with its lowest 58% of atoms held and N outermost. In rev-vdW-DF2 it had the lowest surface energy of 12 endings with the film's own formula, of 4 low-index faces that aren't polar, each in its smallest cell. In rev-vdW-DF2's tests of this slab with Cl, CO and an adatom, a finer k-mesh than the energies' moved an energy of adsorption by up to 0.02 eV (0.7%), a wider cell (where the site was the same) by 0.006 eV (0.3%), and more held layers by 0.03 eV (1.1%), where the percentages are of those energies' mean size. Vibrations are taken on a rigid slab, so by the reduced mass the stretch of a bond to one of its N, other than H's, can be a quarter or more too low. The film is taken to be this form of the crystal, though it may grow in another, or be amorphous.", "method": "Plane-wave PAW DFT in our DFT code. rev-vdW-DF2 made the structures and vibrations, from starts that learned potentials proposed, and r²SCAN+rVV10, optB88-vdW and RPBE are single points on those structures. optB88-vdW is close kin to rev-vdW-DF2, so their agreement shows little, and RPBE has no dispersion, so it binds large fragments too weakly. A star marks what is adsorbed. Each fragment is alone in its cell on a clean face, where a film that grows is crowded and rough. Energies are electronic, with no zero-point energy unless they say so. The slab is Ta48N48, with its lowest 56 atoms held, in a cell of 1.12 nm² by 27.5 Å, with a dipole correction. Its k-mesh is 2×2 shifted for structures and 3×3 shifted for energies, which are extrapolated from a Gaussian smearing of 0.2 eV. Each energy had a search for lower electronic states. rev-vdW-DF2's also tested for a magnet, and the other methods have spin only where it found one. Wavenumbers are with the slab held still, so by the reduced mass the stretch of a bond to one of its atoms is too low, by up to about half where that atom is much the lighter. Reactants and products are each at their lowest found, and apart, from runs that aren't among those timed here. Atoms count as bonded within 1.22 times the sum of their covalent radii plus 0.1 Å, and hollows of different stacking aren't told apart.", "search": "The learned potential PET-MAD began 18 scans and 40 guesses with the bonds half made, and refined the lowest, which it also tried at 24 other places. Another learned potential climbed from 32 copies of the lowest tops. DFT tried 2 of the lowest paths, and a lower one may exist. Moves between sites and conformers are taken to be faster than the step. One calculator jumped between all these structures, which is the likely cause of any warning on its trajectory's energy.", "known_errors": ["Against 15 barriers of small molecules on Ru, Rh, Ir and NiAl, derived from measurements (three are those of functionals that match molecular beams, one of them RPBE), the mean absolute error was 0.41 eV (46% of the mean size) in rev-vdW-DF2, 0.50 (55%) in r²SCAN+rVV10, 0.35 (39%) in optB88-vdW and 0.16 (18%) in RPBE. On average rev-vdW-DF2 put the 7 from the gas 0.56 eV (77%) too low, the 5 splittings on the surface 0.29 eV (31%) too low and the 3 recombinations 0.28 eV (22%) too high. In rev-vdW-DF2, 29 differences between them of over 0.2 eV (0.87 on average) were 58% off, and 86% had the right sign. So rev-vdW-DF2 missed our pass mark (0.2 eV and 25%, with differences under 50% off and 85% right in sign). RPBE met it. Trends between faces are barely tested. No measured case had a halogen, a precursor or a large ligand, or was on Mo or a silicide.", "In all 26 whole reactions that were checked against tabulated enthalpies (of metal halides, carbonyls and RuO₄), all four methods put the way from the gaseous precursor to the film too far uphill, by a mean 1.6 to 1.9 eV a molecule (47% to 57% of the mean size). Their spread doesn't show this error, and how it's shared among the steps is unknown.", "A random 162 steps were searched again on PET-MAD alone, about three times as hard and from another seed. In rev-vdW-DF2 its top was over 0.1 eV lower (about 14% of a typical barrier) in 24, and that much higher in 11. Only 10 of the lower ones were converged saddles that lead to the products, and those were at most 0.5 eV lower.", "As a test of the program alone, VASP made r²SCAN+rVV10 single points on the same structures for 1099 steps of smaller fragments without spin. Its barriers differed from our DFT code's by a mean 0.004 eV (0.6% of their mean size), and by at most 0.03."], "outcome": "On the lowest proposed path DFT couldn't converge this step's saddle, so the barrier is only an estimate, which may be too high or too low. The top is no stationary point: DFT relaxed it with its reacting coordinates held where PET-MAD's path was highest, and with springs on any other bond within the adsorbate that was about to part. ", "reaction_energy_eV": {"rev-vdW-DF2": 1.53, "r²SCAN+rVV10": 1.64, "optB88-vdW": 1.65, "RPBE": 1.3, "range": "0.35 eV, 23% of their mean size (0.12 eV without RPBE)", "signs": "agree"}, "in_rev-vdW-DF2": {"apart": {"Ta(CH3O)3(NH2)*": "Ta to 1 N and 4 Ta; O to 1 Ta (×2); N to 1 Ta", "H*": "H to 2 Ta", "Ta(CH3O)2(NH2)*": "Ta to 2 N and 4 Ta; O to 1 Ta; N to 1 Ta", "CH3OH*": "O to 1 Ta"}, "at_the_top": {"bonds_to_the_slab_Å": {"Ta1–N(s)": [2.04, 2.12], "Ta1–Ta(s)": [2.89, 3.0, 3.1, 3.49], "O11–Ta(s)": [2.1], "O16–Ta(s)": [2.08], "N17–Ta(s)": [2.32, 2.33], "H20–Ta(s)": [2.02]}, "own_bonds_Å": {"Ta1–O6": 1.92, "C2–O6": 1.4, "Ta1–O11": 2.05, "C7–O11": 1.44, "C12–O16": 1.44, "Ta1–N17": 2.37}, "bader_charge_e": -0.46, "bader_charges_e": {"Ta1": 1.97, "C2": 0.55, "O6": -1.15, "C7": 0.47, "O11": -1.2, "C12": 0.45, "O16": -1.09, "N17": -1.35}, "work_function_eV": {"clean": 4.28, "with_it": 3.17}, "d_band_centre_of_the_bonded_atoms_when_clean_eV": 0.89, "largest_move_of_a_slab_atom_Å": 0.14, "wavenumbers_cm-1": "1235i 95i 40 54 57 90 94 105 109 122 132 153 164 176 187 193 207 221 250 309 321 346 381 420 460 485 540 701 811 971 997 1101 1110 1124 1132 1132 1145 1148 1180 1397 1405 1412 1419 1425 1428 1430 1436 1438 1448 2887 2906 2928 2941 2968 2979 3006 3012 3019 3207 3368", "structure_Å": "Ta1 0.00 0.00 1.10; C2 -1.42 -0.14 3.97; H3 -1.68 0.92 4.18; H4 -1.05 -0.59 4.90; H5 -2.35 -0.67 3.67; O6 -0.45 -0.22 2.96; C7 2.61 0.93 2.64; H8 2.72 2.00 2.40; H9 2.00 0.80 3.54; H10 3.61 0.50 2.79; O11 1.99 0.24 1.55; C12 0.99 4.72 2.19; H13 0.51 3.81 2.60; H14 1.61 5.19 2.96; H15 0.20 5.40 1.85; O16 1.83 4.32 1.10; N17 -1.98 1.26 0.80; H18 -2.69 0.79 1.37; H19 -1.52 2.01 1.35; H20 1.68 3.06 0.69; Ta(s) -1.64 0.24 -1.27; Ta(s) 0.37 2.87 -0.85; Ta(s) 0.36 -2.37 -0.87; N(s) 0.42 0.81 -0.81; Ta(s) 2.55 0.17 -0.48; N(s) -1.18 -1.35 0.14; Ta(s) 2.57 5.44 -0.49; Ta(s) -2.87 2.92 -0.55"}}, "run_times": ["a search for a fragment's poses with the learned potential PET-MAD (115 atoms): 1,204 s on 16 vCPUs (Intel Xeon).", "a search for a step's saddles with the learned potential PET-MAD (116 atoms): 2,778 s on 16 vCPUs (AMD EPYC).", "rev-vdW-DF2 search for a saddle and its ends in our DFT code, with the learned potential PET-MAD choosing the steps, 2 runs (116 atoms): 1,089 to 6,549 s each on 16 vCPUs (AMD EPYC).", "rev-vdW-DF2 relaxation of a slab in our DFT code (96 atoms): 72 s on 16 vCPUs (AMD EPYC).", "rev-vdW-DF2 single point on a slab in our DFT code, with a search for lower electronic states, 3 runs (96 to 116 atoms): 88 to 901 s each on 16 vCPUs (AMD EPYC, Intel Xeon).", "r²SCAN+rVV10 single point on a slab in our DFT code, with a search for lower electronic states, 2 runs (96 to 116 atoms): 280 to 664 s each on 16 vCPUs (AMD EPYC, Intel Xeon).", "optB88-vdW single point on a slab in our DFT code, with a search for lower electronic states, 2 runs (96 to 116 atoms): 127 to 197 s each on 16 vCPUs (AMD EPYC, Intel Xeon).", "RPBE single point on a slab in our DFT code, with a search for lower electronic states, 2 runs (96 to 116 atoms): 103 to 187 s each on 16 vCPUs (Intel Xeon).", "searches for saddles and their ends with a learned potential, and not DFT (116 atoms): 24 s on one shared H100.", "rev-vdW-DF2 force constants of an adsorbate by finite differences in our DFT code, 4 runs (116 atoms): 720 to 2,557 s each on 16 vCPUs (AMD EPYC, Intel Xeon)."]}